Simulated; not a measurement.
{"formula": "CaAg2SiF8", "space_group": "P2/m", "property": "phonon spectrum", "method": {"name": "harmonic phonons by finite displacements in r²SCAN", "program": "Our DFT code for the forces and phonopy 4.13 for the interpolation, with our own scripts for the force constants and sums", "known_error": "In our tests of r²SCAN, 11 of 136 crystals with a measured structure had an imaginary mode, and in 7 crystals whose lowest mode was at 20i to 73i cm⁻¹, VASP's lay within 9 cm⁻¹ of it."}, "notes": ["The force constants are from frozen waves at 8 distinct wavevectors, on a superlattice that is at least 9 Å across.", "The LO–TO splitting is from Born charges and ε∞ found by perturbation theory in our DFT code with r²SCAN.", "The optical frequencies at Γ are without the shift of the longitudinal modes.", "The zone's boundary is listed only where a wave doubles the cell.", "The dispersion's lines are in the reciprocal axes of the conventional cell, and run from Γ up to the wave that doubles the primitive cell. A point with * is interpolated, which is least sure for the lowest branches, and can make a real mode imaginary. At ζ = 0 the longitudinal modes have their shift for that direction. On a superlattice under 10 Å across, a low mode with * can be off by half or more, as one was in our test of HfVGe.", "A negative frequency is an imaginary one.", "Wavevectors q are in the reciprocal axes of the conventional cell.", "The remaining notes are on the crystal's structure and ground state.", "r²SCAN puts Cu's and Ag's filled d levels too high, so such a compound's gap is typically 1 to 2 eV too narrow, and can close."], "caution": "Some of these results are doubtful; see the notes after them.", "structure": {"cell": {"a": 4.565, "b": 6.586, "c": 5.648, "beta": 93.02}, "sites": [["Ag", "2i", 0, 0.2735, 0], ["Ca", "1g", 0.5, 0, 0.5], ["Si", "1h", 0.5, 0.5, 0.5], ["F", "2m", 0.1132, 0, 0.2552], ["F", "2n", 0.194, 0.5, 0.3241], ["F", "4o", 0.3628, 0.3127, 0.6719]], "relaxed_in": "r²SCAN", "starting_structure": "a calculated one from the Alexandria database"}, "values": {"has_imaginary_modes": true, "most_imaginary_frequency_cm-1": -95, "most_imaginary_at": "q = (1/2, 1/2, 0)", "highest_frequency_cm-1": 828, "optical_frequencies_at_gamma_cm-1": [-70, 37, 69, 74, 87, 96, 106, 108, 111, 128, 168, 177, 192, 211, 232, 263, 266, 272, 327, 360, 367, 392, 399, 432, 453, 459, 472, 482, 495, 663, 665, 708, 753], "highest_longitudinal_frequency_at_gamma_cm-1": 828, "frequencies_at_zone_boundary_cm-1": {"q = (1/2, 1/2, 0)": [-95, 42, 48, 49, 51, 62, 72, 102, 110, 110, 117, 120, 140, 163, 202, 209, 241, 247, 259, 265, 292, 299, 345, 376, 395, 402, 410, 468, 470, 474, 493, 501, 660, 674, 709, 793], "q = (1/2, 1/2, 1/2)": [-93, 32, 41, 47, 63, 67, 80, 90, 91, 110, 123, 141, 147, 158, 211, 218, 235, 235, 259, 262, 280, 302, 363, 375, 377, 401, 409, 466, 467, 473, 501, 518, 661, 677, 704, 766], "q = (1/2, 0, 0)": [-82, 41, 52, 52, 60, 68, 73, 78, 93, 102, 104, 136, 136, 152, 189, 198, 231, 249, 261, 264, 286, 317, 334, 376, 398, 406, 426, 464, 470, 472, 494, 496, 659, 680, 697, 806], "q = (1/2, 0, 1/2)": [-79, 19, 29, 46, 62, 65, 73, 83, 99, 101, 111, 141, 144, 162, 191, 211, 226, 230, 250, 268, 279, 314, 365, 366, 377, 400, 426, 463, 469, 475, 496, 525, 660, 681, 694, 768], "q = (0, 1/2, 0)": [-77, 39, 40, 47, 51, 65, 73, 87, 88, 107, 112, 121, 152, 173, 182, 209, 214, 227, 264, 272, 313, 331, 359, 374, 393, 398, 438, 452, 461, 470, 481, 504, 663, 664, 752, 762], "q = (0, 0, 1/2)": [-46, 35, 49, 49, 50, 55, 78, 80, 83, 101, 114, 130, 149, 171, 194, 200, 205, 241, 257, 262, 269, 323, 341, 395, 400, 406, 431, 454, 464, 479, 482, 496, 661, 682, 699, 816], "q = (0, 1/2, 1/2)": [-36, 45, 46, 48, 61, 71, 77, 79, 85, 116, 123, 138, 154, 164, 190, 207, 214, 259, 264, 268, 273, 304, 348, 386, 396, 406, 421, 453, 477, 478, 479, 503, 662, 672, 720, 791]}, "dispersion_cm-1": {"(ζ, 0, 0)": {"ζ = 0": [0, 0, 0, 15, 37, 69, 87, 90, 96, 108, 109, 111, 133, 168, 177, 192, 211, 232, 263, 266, 274, 327, 367, 389, 392, 399, 432, 459, 463, 475, 482, 495, 663, 692, 708, 799], "ζ = 1/4*": [-53, 33, 34, 39, 47, 69, 78, 82, 88, 102, 111, 119, 140, 158, 190, 203, 218, 233, 262, 264, 280, 321, 350, 387, 396, 400, 429, 461, 466, 474, 488, 496, 661, 687, 703, 802], "ζ = 1/2": [-82, 41, 52, 52, 60, 68, 73, 78, 93, 102, 104, 136, 136, 152, 189, 198, 231, 249, 261, 264, 286, 317, 334, 376, 398, 406, 426, 464, 470, 472, 494, 496, 659, 680, 697, 806]}, "(0, ζ, 0)": {"ζ = 0": [-70, 0, 0, 0, 37, 69, 74, 89, 96, 106, 108, 111, 128, 168, 177, 192, 211, 254, 263, 272, 297, 360, 367, 377, 392, 399, 432, 453, 459, 472, 482, 501, 663, 665, 753, 760], "ζ = 1/4*": [-73, 19, 25, 43, 51, 65, 73, 93, 97, 108, 115, 118, 123, 164, 179, 202, 213, 246, 264, 272, 303, 352, 359, 375, 392, 399, 435, 452, 460, 471, 481, 502, 663, 664, 753, 761], "ζ = 1/2": [-77, 39, 40, 47, 51, 65, 73, 87, 88, 107, 112, 121, 152, 173, 182, 209, 214, 227, 264, 272, 313, 331, 359, 374, 393, 398, 438, 452, 461, 470, 481, 504, 663, 664, 752, 762]}, "(0, 0, ζ)": {"ζ = 0": [-57, 0, 0, 0, 37, 69, 75, 87, 96, 108, 109, 111, 145, 168, 192, 199, 211, 232, 263, 266, 272, 327, 367, 386, 392, 399, 432, 454, 459, 481, 482, 495, 663, 683, 708, 812], "ζ = 1/4*": [-49, 20, 27, 41, 53, 67, 71, 78, 90, 104, 113, 115, 150, 176, 193, 195, 208, 237, 262, 263, 270, 325, 352, 394, 398, 400, 432, 454, 461, 480, 482, 496, 662, 683, 703, 814], "ζ = 1/2": [-46, 35, 49, 49, 50, 55, 78, 80, 83, 101, 114, 130, 149, 171, 194, 200, 205, 241, 257, 262, 269, 323, 341, 395, 400, 406, 431, 454, 464, 479, 482, 496, 661, 682, 699, 816]}}, "density_of_states": {"bin_width_cm-1": 50, "percent_of_modes": [8, 14, 12, 5, 9, 8, 4, 8, 4, 12, 2, 0, 0, 6, 2, 2, 0], "percent_imaginary": 2.8}, "mean_frequency_cm-1": null, "zero_point_energy_meV_per_atom": null, "vibrational_entropy_J_per_K_mol_atoms": null, "isochoric_heat_capacity_J_per_K_mol_atoms": null}, "ground_state": {"method": "r²SCAN", "program": "our DFT code", "energy_above_hull_meV_per_atom": 81, "magnetic_order": "none"}, "notes_on_the_results": {"notes": ["There are imaginary modes at 8 of the 8 wavevectors that were calculated. The lowest calculated mode is 95i cm⁻¹ at q = (1/2, 1/2, 0). It has 52% of its kinetic energy on F and 47% on Ca, and moves the atoms mostly along a. So the crystal would distort at 0 K, unless zero-point motion prevents it. Heat can make such a structure stable, which harmonic phonons can't show.", "The sums over the modes don't count as values, since they need every mode to be real. With every imaginary mode, which is 2.8% of all, taken as a real one of the same size, the sums over the zone give a mean frequency of 288 cm⁻¹, a zero-point energy of 53.6 meV per atom, and at 298 K an entropy of 27.7 and a heat capacity of 20.4 J/(K·mol of atoms). The lowest gap in the spectrum runs from 438 to 452 cm⁻¹."]}, "run_times": {"this_property": ["Our DFT code, r²SCAN single point, 27 runs (12 atoms, 96 k-points): 15 to 19 s each on 4 vCPUs (AMD EPYC), summing to 7.8 min.", "Our DFT code, r²SCAN single point, 77 runs (24 atoms, 48 k-points): 8 to 13 s each on 16 vCPUs (AMD EPYC), summing to 14 min.", "Our DFT code, r²SCAN DFPT permittivity and Born charges with their ground state (12 atoms, 80 k-points, further k-points of its own for the field's response): 19 s on 16 vCPUs (AMD EPYC).", "phonopy, phonon spectrum and thermal properties from given force constants (12 atoms): 3 s on 4 vCPUs (AMD EPYC).", "phonopy, phonon density of states from given force constants (12 atoms): 2 s on 4 vCPUs (AMD EPYC).", "phonopy, phonon dispersion from given force constants (12 atoms): 1 s on 4 vCPUs (AMD EPYC).", "Together these used 4.4 vCPU-hours."]}}